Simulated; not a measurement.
{"formula": "BaSnS2", "space_group": "Pm", "property": "electronic permittivity and Born charges", "method": {"name": "HSE06 perturbation theory, with the ions held, on the structure from r²SCAN+rVV10", "program": "dft", "known_error": "In our tests of HSE06 on 19 crystals without moments, the electronic permittivity was typically 2% from the measured one, and at worst 35% too low."}, "notes": ["The indices and the reflectance, at normal incidence, hold well below the gap and above the vibrations, and the polarisability is by Clausius and Mossotti's relation. A single permittivity is a mean over directions, and the single index and the reflectance follow from the mean electronic permittivity. The principal indices are listed lowest first, and the birefringence is their spread.", "Tensors have x along a and y in the plane of a and b, and a Born tensor is that of the atom at its site's listed position, with a row for each direction of the field. An element's sites are numbered in the structure's order.", "The structure's stability wasn't tested in HSE06.", "The values leave out spin–orbit coupling."], "caution": "Some of these results are doubtful; see the notes after them.", "values": {"electronic_permittivity": 7.4, "refractive_index": 2.72, "principal_refractive_indices": [2.531, 2.651, 2.96], "birefringence": 0.429, "reflectance_below_the_gap": 0.214, "electronic_polarisability_Å3_per_formula_unit": 18.1, "electronic_permittivity_tensor": [[6.97, 0, -0.18], [0, 8.76, 0], [-0.18, 0, 6.46]], "born_charges_e": [{"site": "Ba", "mean": 2.66, "tensor": [[2.61, 0, 0.24], [0, 2.48, 0], [0.19, 0, 2.9]]}, {"site": "Sn", "mean": 2.75, "tensor": [[1.99, 0, -0.61], [0, 4.13, 0], [-0.4, 0, 2.12]]}, {"site": "S1", "mean": -3.03, "tensor": [[-2.58, 0, 0.06], [0, -4.61, 0], [0.07, 0, -1.9]]}, {"site": "S2", "mean": -2.38, "tensor": [[-2.03, 0, 0.31], [0, -2.0, 0], [0.14, 0, -3.12]]}]}, "structure": {"cell": {"a": 4.353, "b": 4.347, "c": 6.107, "beta": 105.54}, "sites": [["Ba", "1a", 0, 0, 0], ["Sn", "1b", 0.3706, 0.5, 0.4716], ["S", "1a", 0.7244, 0, 0.4508], ["S", "1b", 0.4631, 0.5, 0.8879]], "relaxed_in": "r²SCAN+rVV10", "starting_structure": "a calculated one from the Alexandria database"}, "ground_state": {"method": "r²SCAN+rVV10", "program": "dft", "energy_above_hull_meV_per_atom": 8, "magnetic_order": "none"}, "notes_on_the_results": {"notes": ["Where the gap without exact exchange is narrow or closed, as it is here, HSE06's electronic permittivity can be far off.", "The remaining notes are on the crystal's structure and ground state.", "The crystal lies 8 meV per atom above another structure of this formula, a measured one (COD 2106986) in space group P2_1/c.", "At its size, the gap in r²SCAN+rVV10 is typically 20 to 40% too narrow, by our tests, and can be under half the real one."]}, "run_times": {"this_property": ["HSE06 single point (4 atoms, 72 k-points): 21 s on 16 vCPUs (Intel Xeon).", "HSE06 DFPT permittivity and Born charges with their ground state (4 atoms, 72 k-points, 800-point k-mesh for the field's response in a reduced basis, 1,680-point k-mesh for the sum of the electric susceptibility, 18-point k-mesh for the exact exchange in that response): 5.8 min on 32 vCPUs (Intel Xeon).", "Together these used 3.2 vCPU-hours."]}}